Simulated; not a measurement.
{"formula": "Ca2IrPd3Ga4", "space_group": "P-4m2", "property": "electric field gradients and quadrupole couplings", "method": {"name": "r²SCAN", "program": "our DFT code", "known_error": "These runs use's own PAW data, which differ from the ground state's."}, "notes": ["The gradients are for atoms at rest. Vzz is the tensor's principal value of largest size. A coupling is the size of eQVzz/h, for the isotope's tabulated quadrupole moment Q (Stone, IAEA, INDC(NDS)-0833, 2021). A site's number counts its element's sites in the structure's order.", "Spin–orbit coupling is left out, which can move the gradients at and beside Ir. In our tests it moved some heavy elements' by next to nothing, and Bi's in Bi₂Se₃ by over half."], "values": {"sites": {"Ca": {"Vzz_1e21_V_per_m2": -0.59, "asymmetry": 0.59, "isotope": "43Ca", "quadrupole_coupling_size_MHz": 0.586, "highest_NQR_line_MHz": 0.121}, "Ir": {"Vzz_1e21_V_per_m2": 14.4, "asymmetry": 0.0, "Vzz_axis": "along c", "isotope": "191Ir", "quadrupole_coupling_size_MHz": 285, "highest_NQR_line_MHz": 142}, "Pd1": {"Vzz_1e21_V_per_m2": 8.98, "asymmetry": 0.0, "isotope": "105Pd", "quadrupole_coupling_size_MHz": 143, "highest_NQR_line_MHz": 43.0}, "Pd2": {"Vzz_1e21_V_per_m2": -2.48, "asymmetry": 0.03, "isotope": "105Pd", "quadrupole_coupling_size_MHz": 39.5, "highest_NQR_line_MHz": 11.8}, "Ga1": {"Vzz_1e21_V_per_m2": -1.58, "asymmetry": 0.0, "isotope": "69Ga", "quadrupole_coupling_size_MHz": 6.53, "highest_NQR_line_MHz": 3.27}, "Ga2": {"Vzz_1e21_V_per_m2": -2.35, "asymmetry": 0.0, "isotope": "69Ga", "quadrupole_coupling_size_MHz": 9.7, "highest_NQR_line_MHz": 4.85}, "Ga3": {"Vzz_1e21_V_per_m2": 4.93, "asymmetry": 0.18, "isotope": "69Ga", "quadrupole_coupling_size_MHz": 20.4, "highest_NQR_line_MHz": 10.3}}}, "structure": {"cell": {"a": 4.235, "c": 10.346}, "sites": [["Ca", "2g", 0, 0.5, 0.243], ["Ir", "1a", 0, 0, 0], ["Pd", "1b", 0.5, 0.5, 0], ["Pd", "2g", 0, 0.5, 0.6342], ["Ga", "1c", 0.5, 0.5, 0.5], ["Ga", "1d", 0, 0, 0.5], ["Ga", "2g", 0, 0.5, 0.874]], "relaxed_in": "r²SCAN", "starting_structure": "a calculated one from the Alexandria database"}, "ground_state": {"method": "r²SCAN", "program": "our DFT code", "energy_above_hull_meV_per_atom": 26, "magnetic_order": "none"}, "notes_on_the_results": {"notes": ["By Löwdin's projections in our DFT code, Ir's d orbitals hold 8.17 electrons, and dxy + dx²−y² − (dxz + dyz)/2 − dz² is −0.13, with z along the axis of Vzz. These counts move charge from anions to cations, so they compare only between sites with like neighbours, and to about 0.03 electron. A positive imbalance makes Vzz more positive, but uneven p orbitals, which aren't counted, often outweigh it.", "The gradient at Pd1 and Pd2 is what is left of large parts that cancel. In our repeats of gradients over 0.3 × 10²¹ V/m² that passed our other checks, our DFT code's and VASP's sizes differed by over a quarter at 3 of 36 sites of Pd.", "The gradient at Ir is less sure than the known error says.", "At Ca, Pd1, Pd2, Ga1, Ga2 and Ga3, a coarser mesh of k-points may change the gradient by up to a quarter, or by 0.04 × 10²¹ V/m² where it is small."]}, "run_times": {"this_property": ["Our DFT code, r²SCAN single point with electric field gradients (10 atoms, 2,250 k-points): 3.4 min on 4 vCPUs (Intel Xeon).", "Our DFT code, r²SCAN single point with electric field gradients on a coarser k-mesh as a check (10 atoms, 968 k-points): 1.7 min on 4 vCPUs (Intel Xeon).", "Our DFT code, r²SCAN single point (10 atoms, 486 k-points): 51 s on 4 vCPUs (AMD EPYC).", "Together these used 24 vCPU-minutes."]}}